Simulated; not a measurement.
{"material": "NaTa₀.₂₅Sb₀.₇₅O₃/BaGeO₃ on NaTa₀.₂₅Sb₀.₇₅O₃(001)", "family": "junctions of perovskite oxides", "design": {"substrate": "NaTa0.25Sb0.75O3", "face": "001", "first": "NaTa0.25Sb0.75O3", "second": "BaGeO3"}, "method": "PAW at 520 eV. Each layer is relaxed in r²SCAN as a strained bulk crystal. Its band edges are those of a dielectric-dependent hybrid, which is PBE0 with its share of exact exchange set once to the inverse of the layer's electronic permittivity in r²SCAN. r²SCAN adds the shifts from a finer k-mesh and from spin–orbit coupling. The potentials at the atoms of an r²SCAN superlattice line up the two layers, whose middles are held while the interfaces relax, and the barriers are the mean of its two interfaces'.", "check_against_measurements": {"summary": "The barrier for holes was compared with five measured junctions (Schafranek et al., 2011; Treske et al., 2015; Baniecki et al., 2017; Kim et al., 2019; Hoffmann et al., 2026), which are too few for a verdict. Two of the five are photoemission values that their authors think 0.3 and 0.4 eV too small, and two more junctions were left out since laboratories disagree. Its mean error was 0.58 eV in a value, more than the measured values' mean size of 0.34 eV, and 0.43 eV in a change between two junctions, which beats predicting no change (0.73 eV) only through one of the five. Two barriers calculated as 1.1 eV were measured as 0.16 and 0.30 eV, and one calculated as −0.54 eV as 0.15 eV. HSE06, which hadn't been chosen beforehand, did better on the same five, with 0.37 eV in a value and 0.16 eV in a change. The barrier for electrons did worse than predicting no change, with a mean error of 1.2 eV on six junctions, whose values were derived from valence offsets and gaps, or from tunnelling fits that their authors call underestimates (Kim et al., 2017 and 2019; Cho et al., 2021). Alloys and the gaps are unchecked.", "properties": {"barrier for holes": {"bar": "missed, with too few cases, an error in a change of 0.43 eV, against a bar of 0.35 and 0.73 for predicting no change, and an error in a value of 0.58 eV, against a bar of 0.17", "least_change_taken_as_resolved": "0.75 eV"}}, "failed": {"barrier for electrons": "an error in a change of 0.83 eV, against a bar of 0.13 and 0.27 for predicting no change"}}, "no_result": "A layer has next to no gap in r²SCAN, so it has no permittivity to set the hybrid by.", "run_times": ["r²SCAN relaxation of a strained layer in the DFT code, 4 runs (20 atoms): 41 to 49 s each on 16 vCPUs (Intel Xeon).", "r²SCAN bands and permittivity of a strained layer in the DFT code (20 atoms): 89 s on 16 vCPUs (AMD EPYC).", "r²SCAN bands and permittivity of a strained layer in the DFT code, with no result: 12 s on 16 vCPUs (Intel Xeon).", "r²SCAN relaxation of the superlattice (120 atoms): 292 s on 16 vCPUs (Intel Xeon)."]}